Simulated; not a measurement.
{"formula": "Co7Ga", "space_group": "Fm-3m", "property": "magnetic moments under pressure", "method": {"name": "r²SCAN, from cells of slightly less and more volume with the shape and atoms relaxed, at 0 K", "program": "dft", "known_error": "In our tests of r²SCAN on three strongly magnetic metals, the net moment's fall with pressure was within 12% of the measured one in two of them, but three times too small in YFe₂, and in 29 crystals whose d ln m/d ln V was 1 or more, another meta-GGA found no magnetic order in half, and typically differed by a factor of two in the rest."}, "notes": ["The remaining notes are on the crystal's structure and ground state.", "r²SCAN puts the magnetic metals Cr, Fe and Co too low in energy beside many of their compounds, so one that has been made can seem unstable, most of all where that element is among its competing phases.", "r²SCAN can give a metal moments that are too large, or that the real one lacks, and can choose the wrong order."], "structure": {"cell": {"a": 7.099}, "sites": [["Co", "4a", 0, 0, 0], ["Co", "24d", 0, 0.25, 0.25], ["Ga", "4b", 0.5, 0.5, 0.5]], "relaxed_in": "r²SCAN", "starting_structure": "a guess, made by putting other elements into a known structure and scaling its cell"}, "values": {"log_moment_slope_with_log_volume": 0.47, "hydrostatic_bulk_modulus_GPa": 197}, "ground_state": {"method": "r²SCAN", "program": "dft", "energy_above_hull_meV_per_atom": 50, "magnetic_order": "ferromagnetic"}, "notes_on_the_results": {"notes": ["With 2% less and more volume (steps of 0.02 in ln V), and the shape and atoms relaxed, in the same magnetic order, the pressure changes by +4.13 and −3.73 GPa, which is a bulk modulus of 197 GPa.", "The integral of the spin density's size, which is 1.70 μB per atom, changes by −0.93% when squeezed and by +0.97% when stretched, so d ln m/d ln V is 0.47. The net moment changes by −0.086 and +0.090 μB per formula unit."]}, "run_times": {"this_property": ["r²SCAN relaxation in a fixed cell, 3 runs (8 atoms, 1,024 k-points, spin-polarised, 1 step): 10 to 12 s each on 16 vCPUs (AMD EPYC), summing to 32 s."]}}